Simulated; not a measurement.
{"formula": "TlBi(SO4)2", "space_group": "R-3", "property": "Bader charges", "method": {"name": "r²SCAN, with Bader's analysis of the density", "program": "our DFT code", "known_error": "In our tests on over 100 crystals, our DFT code's and VASP's mean charges of an element differed by 0.01 e in the median, and by about 0.3 e at most, in perchlorates, where our DFT code's match a calculation with all the electrons."}, "notes": ["A Bader charge is not an oxidation state: in a salt it's usually smaller, and in an alloy it also counts how the atoms share the space.", "Our own script averages the atoms' charges, and gives any maximum of the density on a bond between two like atoms of a non-metal or metalloid to those atoms.", "The values leave out spin–orbit coupling.", "The remaining notes are on the crystal's structure and ground state.", "With spin–orbit coupling a gap in r²SCAN is usually too narrow, so it needn't be nearer the real one than the gap without."], "values": {"mean_charges_e": {"Tl": 0.89, "Bi": 2.2, "S": 4.06, "O": -1.4}, "mean_basin_volumes_Å3": {"Tl": 29.7, "Bi": 17.7, "S": 3.6, "O": 16.3}}, "structure": {"cell": {"a": 5.114, "c": 24.603}, "sites": [["Tl", "3a", 0, 0, 0], ["Bi", "3b", 0, 0, 0.5], ["S", "6c", 0, 0, 0.2451], ["O", "6c", 0, 0, 0.304], ["O", "18f", -0.0066, 0.2705, 0.2237]], "relaxed_in": "r²SCAN", "starting_structure": "a calculated one from the Alexandria database"}, "ground_state": {"method": "r²SCAN", "program": "our DFT code", "energy_above_hull_meV_per_atom": 20, "magnetic_order": "none"}, "notes_on_the_results": {"notes": ["The remaining notes are on the crystal's structure and ground state.", "The crystal lies 20 meV per atom above another structure of this formula, in space group C2/c.", "Without spin–orbit coupling, a wide gap in r²SCAN of an oxide of Bi is typically within about 10% of the measured edge of absorption."]}, "run_times": {"this_property": ["Our DFT code, r²SCAN single point with Bader charges (12 atoms, 242 k-points): 15 s on 4 vCPUs (AMD EPYC)."]}}